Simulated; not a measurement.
{"formula": "Mo2Sb2O11", "space_group": "R-3m", "property": "Mössbauer parameters", "of": {"nucleus": "121Sb"}, "method": {"name": "r²SCAN+rVV10", "program": "dft", "known_error": "In our tests its isomer shifts missed 16 measured ones by 0.5 mm/s on average, and its quadrupole couplings missed 83 measured ones of various elements, three of them Sb's, by 10% in the median."}, "notes": ["The parameters are for atoms at rest. Velocities are for the γ ray of 37.13 keV. The coupling is eQVzz, for the ground level's tabulated quadrupole moment Q of −543 mb (Stone, IAEA, INDC(NDS)-0833, 2021).", "The isomer shift is against InSb, from the density at the nucleus by a straight line that is fitted to the measured shifts of 16 sites. In our tests that line put InSb itself at +0.47 mm/s, and not at zero. How well it ranks similar crystals hasn't been tested.", "Spin–orbit coupling is left out, which can move the gradients at and beside Sb. In our tests it moved some heavy elements' by next to nothing, and Bi's in Bi₂Se₃ by over half.", "The remaining notes are on the crystal's structure and ground state.", "The gap in r²SCAN+rVV10 is typically 20 to 30% too narrow, by our tests."], "structure": {"cell": {"a": 5.604, "c": 24.797}, "sites": [["Mo", "6c", 0, 0, 0.3858], ["Sb", "6c", 0, 0, 0.1273], ["O", "6c", 0, 0, 0.3174], ["O", "9d", 0.5, 0, 0.5], ["O", "18h", 0.1592, 0.8408, 0.0756]], "relaxed_in": "r²SCAN+rVV10", "starting_structure": "a calculated one from the Open Quantum Materials Database"}, "values": {"sites": {"Sb": {"isomer_shift_mm_per_s": 10.19, "quadrupole_coupling_mm_per_s": -1.75, "Vzz_1e21_V_per_m2": 3.99, "asymmetry": 0, "Vzz_axis": "along c"}}}, "ground_state": {"method": "r²SCAN+rVV10", "program": "dft", "energy_above_hull_meV_per_atom": 69, "magnetic_order": "none"}, "notes_on_the_results": {"notes": ["By Löwdin's projections, Sb's valence shell holds 0.89 s and 1.70 p electrons, of which the p orbital along the axis of Vzz holds 0.56 electrons, and the two across it 0.57 each on average. These counts move charge from anions to cations, so they compare only between sites with like neighbours, and to about 0.03 electron. In our tests an imbalance of under 0.2 electron followed the gradient poorly. In a few test crystals an s electron was worth about −19 mm/s of shift, and a p electron +1."]}, "run_times": {"this_property": ["r²SCAN+rVV10 single point with electric field gradients (15 atoms, 196 k-points): 16 s on 4 vCPUs (AMD EPYC).", "r²SCAN+rVV10 single point (15 atoms, 196 k-points): 20 s on 4 vCPUs (AMD EPYC).", "Together these used 2.4 vCPU-minutes."]}}